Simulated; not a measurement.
{"formula": "BaSiO3", "space_group": "P2_12_12_1", "property": "second-order optical susceptibility", "method": {"name": "r²SCAN perturbation theory to third order, for the electrons at low frequency with the ions held", "program": "The DFT code, with our own scripts for the figures over directions", "known_error": "In our tests on 17 crystals with gaps over 1.5 eV in r²SCAN, a main entry was typically 15% from the one measured with infrared light and at worst 3 times it, in NaNO₂, and small entries were far rougher."}, "notes": ["The response has local fields but no excitons, and keeps r²SCAN's own gap, which is about 5.4 eV on its k-mesh, though a mesh can miss the band edges.", "d is half of χ⁽²⁾, in Voigt's notation with x, y and z along a, b and c. Symmetry, and Kleinman's at low frequency, gives the entries that aren't listed, and all change sign in the inverted crystal.", "A powder's d is Kurtz and Perry's root mean square over orientations, which ignores phase matching. The largest d is a size, without its sign.", "Miller's ratio is the powder's d over the cube of the mean linear susceptibility.", "The remaining notes are on the crystal's structure and ground state.", "A real form can lie above another if it is made at high pressure or temperature. DFT can also misrank two forms, as r²SCAN puts rutile above anatase, and hcp Co above bcc.", "The gap in r²SCAN is typically 20 to 30% too narrow, by our tests."], "structure": {"cell": {"a": 4.589, "b": 5.617, "c": 12.473}, "sites": [["Ba", "4a", 0.2292, 0.1868, 0.1425], ["Si", "4a", 0.176, 0.8005, 0.9266], ["O", "4a", 0.177, 0.28, 0.5433], ["O", "4a", 0.2413, 0.0762, 0.9041], ["O", "4a", 0.2435, 0.6142, 0.8328]], "relaxed_in": "r²SCAN", "starting_structure": "a calculated one from the Materials Project"}, "values": {"powder_d_pm_per_V": 0.18, "largest_d_with_pump_and_harmonic_polarised_alike_pm_per_V": 0.24, "light_polarised_for_that_d": "at θ = 55° from z and φ = 45° from x", "d_pm_per_V": {"d14": 0.21}, "refractive_indices_for_light_polarised": {"along a": 1.687, "along b": 1.683, "along c": 1.688}, "miller_ratio_pm_per_V": 0.028}, "measured": ["Measured: refractive index 1.67."], "ground_state": {"method": "r²SCAN", "program": "dft", "energy_above_hull_meV_per_atom": 15, "magnetic_order": "none"}, "notes_on_the_results": {"notes": ["The remaining notes are on the crystal's structure and ground state.", "The crystal lies 15 meV per atom above another structure of this formula, one from the Materials Project in space group C2/c."]}, "run_times": {"this_property": ["r²SCAN DFPT Raman tensors and χ⁽²⁾ with their ground state (20 atoms, 24 k-points, 48-point k-mesh for the field's response in a reduced basis): 10 min on 16 vCPUs (AMD EPYC)."]}}